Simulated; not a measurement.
{"formula": "SmRhSn", "space_group": "P-62m", "property": "orbital make-up of the electronic states", "method": {"name": "r²SCAN, with Löwdin's projections of the states", "program": "our DFT code", "known_error": "In our tests on 61 crystals, our DFT code and VASP agreed within 0.05 eV on a centre and 1 point on a share nine times in ten, but another choice of orbitals often changes a share by 10 to 60% of itself, and typically moves a centre by 0.1 eV, or by 0.3 for an early metal's d and 0.7 for a metal's p."}, "notes": ["Our DFT code projects the states on free atoms' orbitals, made orthogonal by Löwdin's method, and our own script averages over energy, so counts and shares are approximate.", "A shell's centre is the mean energy of the middle 80% of its filled states, over all its element's atoms, and its marks are the means around their 10% and 90% points. Its count includes its share of the bonds, so a formally empty shell has one too.", "Energies are from the Fermi level, and states are counted down to −12 eV, or −17 for Sm 5d, Sn 5s and Sn 5p. A shell may have gaps between its marks, so its centre is a mean and needn't be a level. Weight in a distant band can pull a mark far out, and the centre too.", "Densities of states are of both spins, and are converged to about 5%, except beside narrow peaks and in dips. Those at the Fermi level are averaged over about 0.1 eV, so beside a steep edge they take in its tail.", "The rest of the states lies in shells that aren't named, such as most elements' outer s, or in no orbital, as between the atoms. Most metals' empty p shells aren't projected on, so their neighbours' counts and shares take in part of that weight.", "The d shell of Sm is wide enough to take in part of the neighbours' states, so its weight in the filled states and at the Fermi level can be too high.", "These states are calculated without spin–orbit coupling, which would split Sn 5p.", "The remaining notes are on the crystal's structure and ground state.", "Sm is calculated as trivalent, with its 4f electrons held in the core, so their moment and levels are left out. Its PAW file is pslibrary's, regenerated with an added f projector that was set by agreement with VASP.", "The ground state's values with spin–orbit coupling are our DFT code's without it, plus the changes that VASP finds in r²SCAN, since our DFT code can't add it with our PAW files that hold 4f electrons in the core."], "caution": "The crystal's structure or ground state is in some doubt; see the notes after the results.", "structure": {"cell": {"a": 7.551, "c": 3.948}, "sites": [["Sm", "3f", 0.4101, 0, 0], ["Rh", "1a", 0, 0, 0], ["Rh", "2d", "1/3", "2/3", 0.5], ["Sn", "3g", 0.7438, 0, 0.5]], "relaxed_in": "r²SCAN", "starting_structure": "a calculated one from the Materials Project"}, "values": {"filled_shells": {"Sm 5d": {"electrons_per_atom": 2.2, "centre_eV": -2.26, "lower_mark_eV": -5.8, "upper_mark_eV": -0.3}, "Rh 4d": {"electrons_per_atom": 8.4, "centre_eV": -2.22, "lower_mark_eV": -3.5, "upper_mark_eV": -1.1}, "Sn 5s": {"electrons_per_atom": 1.3, "centre_eV": -7.65, "lower_mark_eV": -9.1, "upper_mark_eV": -4.0}, "Sn 5p": {"electrons_per_atom": 2.7, "centre_eV": -2.67, "lower_mark_eV": -4.8, "upper_mark_eV": -0.4}}, "states_at_the_fermi_level_per_eV_per_atom": 0.8, "mean_states_per_eV_per_atom_in_ranges_from_the_fermi_level": {"−1.5 to 0 eV": 0.73, "−0.3 to 0 eV": 0.79, "0 to 0.3 eV": 0.5, "0 to 1.5 eV": 0.38}, "shares_at_the_fermi_level_percent": {"Sn 5p": 33, "Sm 5d": 33, "Rh 4d": 26, "Sn 5s": 1, "the rest": 7}, "states_at_the_fermi_level_per_eV_per_atom_of_its_element": {"Sm 5d": 0.8, "Rh 4d": 0.63, "Sn 5s": 0.021, "Sn 5p": 0.81}}, "ground_state": {"method": "r²SCAN", "program": "our DFT code", "energy_above_hull_meV_per_atom": 0, "magnetic_order_without_4f_moments": "none"}, "notes_on_the_results": {"notes": ["Within 1.5 eV of the Fermi level the density of states, per eV and atom and averaged over about 0.1 eV, is highest (1.22) at the lower end of that range. Within 1.5 eV of the Fermi level it is lowest (0.25) at +1.00 eV.", "The remaining notes are on the crystal's structure and ground state.", "Learned potentials relaxed some other structures of this formula and put them higher, and DFT didn't calculate them, so one may still be lower."]}, "run_times": {"this_property": ["Our DFT code, r²SCAN single point with density of states (9 atoms, 324 k-points, 1,700-point k-mesh for the density of states): 23 s on 16 vCPUs (AMD EPYC)."]}}